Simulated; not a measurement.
{"formula": "Mg6Zn2Ga", "space_group": "Immm", "property": "optical response and colour of a metal", "method": {"name": "r²SCAN", "program": "dft", "known_error": "In our tests on 21 metals, its reflectance near 633 nm missed the measured one by 4 percentage points in the median, but by 19 to 28 in copper, TiN and AuAl₂, and in an earlier test by 38 in VN."}, "notes": ["The spectrum is that of independent particles, without local fields or spin–orbit coupling. The free electrons' damping isn't calculated, but taken as 0.1 eV. The transitions between bands are smeared by 0.1 eV, and their lifetimes, which would smooth peaks and dips, are left out.", "A reflectance is a flat surface's at normal incidence, and the colour is that of its mirror reflection in daylight. They and ε are means over polarisations. The film is free-standing and has that mean ε, and the sunlight is AM1.5G. The sphere is far smaller than the wavelength, and a value for a range is a mean over photon energy.", "The lowest plasmon is taken as the first energy at which ε₁ rises through zero with an ε₂ under 2, or under 5 if that zero is sharp. The strongest peak of energy loss can lie far higher. Over 8 eV ε₁ often grazes zero, so the plasmon can be many eV wide, and another zero could have counted. Its energy hasn't been tested against measurement."], "structure": {"cell": {"a": 8.455, "b": 8.934, "c": 9.445}, "sites": [["Mg", "8l", 0, 0.2132, 0.1709], ["Mg", "8m", 0.3048, 0, 0.2528], ["Mg", "8n", 0.316, 0.2752, 0], ["Zn", "4e", 0.1546, 0, 0], ["Zn", "4i", 0, 0, 0.3703], ["Ga", "2b", 0, 0.5, 0.5], ["Ga", "2d", 0.5, 0, 0.5]], "relaxed_in": "r²SCAN", "starting_structure": "a calculated one from the Alexandria database"}, "values": {"unscreened_plasma_energy_of_free_electrons_eV": 5.61, "least_unscreened_plasma_energy_over_polarisations_eV": 5.41, "polarisation_of_plasmon_and_onset": "none, as they are those of the mean ε", "lowest_plasmon_eV": 11.84, "interband_onset_eV": null, "reflectance_percent": {"450 nm": 84, "550 nm": 83, "633 nm": 83, "650 nm": 83}, "permittivity_at_633_nm": {"ε1": -32, "ε2": 21}, "interband_ε2": {"0.5 eV": 135, "0.75 eV": 111, "1 eV": 68, "1.25 eV": 53, "1.5 eV": 40, "2 eV": 19, "3 eV": 5.9, "5 eV": 1.3}, "plasmonic_quality_−ε1/ε2_at_633_nm": 1.5, "colour_CIELAB": {"L*": 93, "a*": 0, "b*": 0, "C*": 0}, "sunlight_absorbed_by_an_opaque_piece_percent": 17, "daylight_through_a_10_nm_film_percent": 16, "width_of_hyperbolic_range_eV": 0.0, "absorption_of_a_small_sphere_in_water_um2_per_um3": {"400 to 700 nm": 6.6, "700 to 1350 nm": 1.9}, "mean_interband_ε2_from_800_to_2500_nm": 78}, "ground_state": {"method": "r²SCAN", "program": "dft", "energy_above_hull_meV_per_atom": 38, "magnetic_order": "none"}, "notes_on_the_results": {"notes": ["The free electrons' plasma energy is 5.61 eV (5.8 along a, 5.4 along b and 5.6 along c). With the transitions between bands, the lowest plasmon lies at 11.84 eV, where the mean ε₁ rises through zero and ε₂, with the free electrons' part, is 0.18.", "The mean ε₂ of the transitions between bands is already over 1 at 0.3 eV, the lowest energy that is looked at, so no onset is given. A clear window, in which it stays under 1 just above the plasmon, is looked for only where the plasmon lies under 5 eV.", "At 633 nm, depending on the polarisation, it reflects 86% along a, 79% along b and 85% along c, a contrast of 8 points by the unrounded values.", "The absorption of a small sphere of it in water has no strong, clear peak between 0.5 and 5 eV, but rises to 181 μm² per μm³ by 5 eV. The sphere's plasmon needs ε₁ near −3.5 and a small ε₂."]}, "run_times": {"this_property": ["r²SCAN single point with independent-particle optics (18 atoms, 192 k-points, 48-point k-mesh for the optics, 202 bands, k·p interpolation between the k-points): 47 s on 16 vCPUs (AMD EPYC)."]}}